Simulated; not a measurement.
{"step": "Ru(EtCp)(dmpd)* → Ru(EtCp)* + dmpd*", "abbreviations": {"dmpd": "2,4-dimethylpentadienyl, C7H11", "EtCp": "ethylcyclopentadienyl, C7H9"}, "face": "Ru(10-11)", "about": "Part of a network of reactions for the thermal atomic layer deposition of Ru on itself. The slab was cut from the crystal at rev-vdW-DF2's lattice (a = 2.711, c = 4.276 Å), and is 6.5 Å thick, with its lowest 50% of atoms held. In rev-vdW-DF2 its surface energy is 10% above that of the lowest face that was tried, (0001). In rev-vdW-DF2's tests of this slab with Cl, CO and an adatom, a finer k-mesh than the energies' moved an energy of adsorption by up to 0.02 eV (1.0%), a wider cell (where the site was the same) by 0.008 eV (0.4%), and more held layers by 0.09 eV (4.8%), where the percentages are of those energies' mean size.", "method": "Plane-wave PAW DFT in our DFT code. rev-vdW-DF2 made the structures and vibrations, from starts that learned potentials proposed, and r²SCAN+rVV10, optB88-vdW and RPBE are single points on those structures. optB88-vdW is close kin to rev-vdW-DF2, so their agreement shows little, and RPBE has no dispersion, so it binds large fragments too weakly. A star marks what is adsorbed. Each fragment is alone in its cell on a clean face, where a film that grows is crowded and rough. Energies are electronic, with no zero-point energy unless they say so. The slab is Ru96, with its lowest 48 atoms held, in a cell of 1.59 nm² by 25 Å, with a dipole correction. Its k-mesh is 2×2 shifted for structures and 2×2 shifted for energies, which are extrapolated from a Gaussian smearing of 0.2 eV. Each energy had a search for lower electronic states. rev-vdW-DF2's also tested for a magnet, and the other methods have spin only where it found one. Wavenumbers are with the slab held still, so by the reduced mass the stretch of a bond to one of its atoms is too low, by up to about half where that atom is much the lighter. Reactants and products are each at their lowest found, and apart, from runs that aren't among those timed here. For a metal complex that any cycle doses, a whole silane, H2, O2, O3 and N2O, that is only among the forms in which it lands from the gas. Free molecules and solids were relaxed in rev-vdW-DF2 too, in cells and meshes of their own, and each method has one cutoff for them and the slab. Atoms count as bonded within 1.22 times the sum of their covalent radii plus 0.1 Å, and hollows of different stacking aren't told apart.", "search": "The learned potential PET-MAD began 64 scans, and refined the lowest. Another learned potential climbed from 32 copies of the lowest tops. DFT tried 2 of the lowest paths, and a lower one may exist. Moves between sites and conformers are taken to be faster than the step. One calculator jumped between all these structures, which is the likely cause of any warning on its trajectory's energy.", "known_errors": ["Against 15 barriers of small molecules on Ru, Rh, Ir and NiAl, derived from measurements (three are those of functionals that match molecular beams, one of them RPBE), the mean absolute error was 0.41 eV (46% of the mean size) in rev-vdW-DF2, 0.50 (55%) in r²SCAN+rVV10, 0.35 (39%) in optB88-vdW and 0.16 (18%) in RPBE. On average rev-vdW-DF2 put the 7 from the gas 0.56 eV (77%) too low, the 5 splittings on the surface 0.29 eV (31%) too low and the 3 recombinations 0.28 eV (22%) too high. In rev-vdW-DF2, 29 differences between them of over 0.2 eV (0.87 on average) were 58% off, and 86% had the right sign. So rev-vdW-DF2 missed our pass mark (0.2 eV and 25%, with differences under 50% off and 85% right in sign). RPBE met it. Trends between faces are barely tested. No measured case had a halogen, a precursor or a large ligand, or was on Mo or a silicide.", "In all 26 whole reactions that were checked against tabulated enthalpies (of metal halides, carbonyls and RuO₄), all four methods put the way from the gaseous precursor to the film too far uphill, by a mean 1.6 to 1.9 eV a molecule (47% to 57% of the mean size). Their spread doesn't show this error, and how it's shared among the steps is unknown.", "A random 162 steps were searched again on PET-MAD alone, about three times as hard and from another seed. In rev-vdW-DF2 its top was over 0.1 eV lower (about 14% of a typical barrier) in 24, and that much higher in 11. Only 10 of the lower ones were converged saddles that lead to the products, and those were at most 0.5 eV lower.", "As a test of the program alone, VASP made r²SCAN+rVV10 single points on the same structures for 1099 steps of smaller fragments without spin. Its barriers differed from our DFT code's by a mean 0.004 eV (0.6% of their mean size), and by at most 0.03."], "outcome": "On the lowest proposed path DFT couldn't converge this step's saddle, so the barrier is only an estimate, which may be too high or too low. The top is no stationary point: DFT relaxed it with its reacting coordinates held where PET-MAD's path was highest, and with springs on any other bond within the adsorbate that was about to part. Its distances from the slab were held too, as a first relaxation slid away from that point or was otherwise unsound. ", "reaction_energy_eV": {"rev-vdW-DF2": -3.43, "r²SCAN+rVV10": -3.63, "optB88-vdW": -3.33, "RPBE": -3.06, "range": "0.57 eV, 17% of their mean size (0.30 eV without RPBE)", "signs": "agree"}, "in_rev-vdW-DF2": {"apart": {"Ru(EtCp)(dmpd)*": "C to 1 Ru (×5)", "Ru(EtCp)*": "Ru to 4 Ru", "dmpd*": "C to 2 Ru (×3); H to 1 Ru (×3); C to 1 Ru (×2)"}, "at_the_top": {"bonds_to_the_slab_Å": {"C2–Ru(s)": [2.32, 2.35, 2.4], "C5–Ru(s)": [2.19], "C10–Ru(s)": [2.28], "C12–Ru(s)": [2.18], "C13–Ru(s)": [2.15]}, "own_bonds_Å": {"Ru1–C2": 2.39, "Ru1–H4": 1.98, "C2–H4": 1.18, "Ru1–C5": 2.34, "C2–C5": 1.49, "C5–C6": 1.52, "C5–C10": 1.46, "C10–C12": 1.48, "Ru1–C13": 2.46, "C12–C13": 1.46, "C12–C16": 1.52, "C20–C24": 1.53, "Ru1–C27": 2.16, "C24–C27": 1.5, "Ru1–C28": 2.16, "C27–C28": 1.44, "Ru1–C30": 2.16, "C28–C30": 1.44, "Ru1–C32": 2.15, "C30–C32": 1.44, "Ru1–C34": 2.14, "C27–C34": 1.45, "C32–C34": 1.43}, "bader_charge_e": -0.25, "bader_charges_e": {"Ru1": 0.62, "C2": -0.34, "C5": -0.17, "C6": 0.02, "C10": -0.12, "C12": -0.09, "C13": -0.26, "C16": 0.02, "C20": 0.02, "C24": 0.07, "C27": -0.07, "C28": -0.1, "C30": -0.1, "C32": -0.09, "C34": -0.1}, "work_function_eV": {"clean": 5.2, "with_it": 3.67}, "d_band_centre_of_the_bonded_atoms_when_clean_eV": -1.38, "largest_move_of_a_slab_atom_Å": 0.17, "wavenumbers_cm-1": "41i 26 39 47 68 80 84 93 110 125 164 174 192 217 222 229 240 257 291 336 349 363 367 381 387 419 423 437 447 464 543 553 568 581 626 693 756 761 795 807 814 826 845 850 874 877 886 925 949 963 963 990 992 1004 1008 1029 1036 1037 1039 1054 1119 1184 1190 1209 1236 1254 1264 1293 1296 1319 1344 1346 1346 1358 1377 1383 1397 1401 1403 1415 1418 1423 1428 1429 1452 2129 2680 2682 2770 2812 2880 2904 2932 2951 2964 2975 3011 3012 3021 3024 3034 3120 3122 3132 3144"}}, "notes": ["Ru(EtCp)(dmpd)* is taken as it lands from the gas, with no full bond from its Ru to the slab. A form with one may be much lower, and may be the one in which it lands on another face.", "Whatever has over nine atoms other than H is in a wider cell than the rest. Each energy is taken against its own cell's clean slab.", "In RPBE the reactant lies above the free molecule at this structure, so that method's rates here mean little."], "run_times": ["a search for a fragment's poses with the learned potential PET-MAD (131 atoms): 1,392 s on 16 vCPUs (AMD EPYC).", "a search for a step's saddles with the learned potential PET-MAD (131 atoms): 6,491 s on 16 vCPUs (AMD EPYC).", "rev-vdW-DF2 search for a saddle and its ends in our DFT code, with the learned potential PET-MAD choosing the steps (131 atoms): 15,992 s on 16 vCPUs (AMD EPYC).", "rev-vdW-DF2 relaxation of a slab in our DFT code (96 atoms): 107 s on 16 vCPUs (Intel Xeon).", "rev-vdW-DF2 single point on a slab in our DFT code, with a search for lower electronic states, 3 runs (96 to 131 atoms): 45 to 856 s each on 16 vCPUs (AMD EPYC, Intel Xeon).", "r²SCAN+rVV10 single point on a slab in our DFT code, with a search for lower electronic states, 2 runs (96 to 131 atoms): 341 to 422 s each on 16 vCPUs (AMD EPYC, Intel Xeon).", "optB88-vdW single point on a slab in our DFT code, with a search for lower electronic states, 2 runs (96 to 131 atoms): 58 to 89 s each on 16 vCPUs (AMD EPYC).", "RPBE single point on a slab in our DFT code, with a search for lower electronic states, 2 runs (96 to 131 atoms): 39 to 87 s each on 16 vCPUs (AMD EPYC, Intel Xeon).", "searches for saddles and their ends with a learned potential, and not DFT (131 atoms): 61 s on one shared H100.", "rev-vdW-DF2 relaxation of a held top in our DFT code, with the learned potential PET-MAD choosing the steps (131 atoms): 357 s on 16 vCPUs (Intel Xeon).", "rev-vdW-DF2 force constants of an adsorbate by finite differences in our DFT code, 6 runs (131 atoms): 1,349 to 4,442 s each on 16 vCPUs (AMD EPYC, Intel Xeon)."]}